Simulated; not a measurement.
{"formula": "ZrNi4Au", "space_group": "F-43m", "property": "magnetic ground state among collinear orders", "method": {"name": "r²SCAN", "program": "dft", "known_error": "On metals of V to Ni other than oxides and halides in our tests, it told rightly whether a magnet has a net moment or is an antiferromagnet in 82 of 96, made strong magnets' net moments 14% too large on average, and gave moments to 13 of 22 that have no magnetic order. Its competing phases and elements may have used one too. Put on one zero, their energies agreed within 0.13 meV per atom in nine of ten, but about one magnetic run in fifty ended in another state."}, "notes": ["The moments are spins alone, and a site's is that within a sphere whose radius is about 0.4 of its atom's shortest bond.", "The values with spin–orbit coupling rest on a further run, with no atom moved and the spins started along c. All the others leave it out.", "Moments that are too large can reverse the polarisation's sign, as they do in iron.", "In our tests r²SCAN made most magnetic metals' net moments too large, a few by over half. A weak moment can be several times too large, and even a large one may not be real."], "caution": "Some of these results are doubtful; see the notes after them.", "structure": {"cell": {"a": 6.779}, "sites": [["Zr", "4a", 0, 0, 0], ["Ni", "16e", 0.6244, 0.6244, 0.6244], ["Au", "4c", 0.25, 0.25, 0.25]], "relaxed_in": "r²SCAN", "starting_structure": "a calculated one, made by putting other elements into a structure from the Materials Project or the Crystallography Open Database and relaxing it with the learned potential PET-OMat"}, "values": {"magnetic_order": "ferromagnetic", "kind_of_order_is_decided_in_this_method": false, "net_moment_μB_per_formula_unit": 0.62, "magnetisation_T": 0.093, "site_moments_μB": {"Zr": -0.07, "Ni": 0.21}, "spin_polarisation_at_fermi_level_percent": -23, "with_spin_orbit": {"sizes_of_spin_moments_μB": {"Ni": 0.26}, "net_spin_moment_μB_per_formula_unit": 0.79}, "without_it_on_the_same_k_points": {"sizes_of_spin_moments_μB": {"Ni": 0.26}, "net_spin_moment_μB_per_formula_unit": 0.78}, "list_of_orders": [{"order": "parallel spins", "energy_meV_per_magnetic_atom": 0}, {"order": "no moments", "energy_meV_per_magnetic_atom": 1.4}]}, "ground_state": {"method": "r²SCAN", "program": "dft", "energy_above_hull_meV_per_atom": 0}, "notes_on_the_results": {"notes": ["By their coarse meshes of k-points, the list's energies can be several meV off.", "The polarisation is averaged over about 0.1 eV, and is negative since it favours the minority spin.", "The magnetic order is undecided, since the lowest states are too close to rank with confidence. One of them has no moments, and the values are for another. DFT often gives a metal weak moments that the real one lacks, so this one's may not be real.", "This is the lowest state found from eight collinear starts. The list's distances and energies, per Ni, are from rougher runs with fewer k-points, on the structure relaxed from parallel spins. With the full k-points, and relaxed only where that promised a gain, the best other state lies 0.2 meV per Ni higher."]}}